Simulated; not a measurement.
{"series": "Ions by the loss of X from Ga(OH)X, in the gas", "what_changes": "the ligand X", "about": "These values are gathered from the members' own records, and the series may have further members that aren't given here. A pair of members is compared in the methods that have both. The methods disagree on it if two put it in opposite orders, each by more than any stated margin, and it's otherwise too close to tell if one is within that margin. Signs are counted likewise. A percentage is null where the mean size is within the margin. Agreement between methods doesn't show that they're right.", "quantities": [{"quantity": "the threshold at 0 K of dissociative attachment, with the electron on what is lost, in eV", "methods_and_checks": ["A threshold is the least energy that an electron has to bring for the parts at rest, with no barrier or resonance calculated, and a negative one means that the step gives out energy. Single points in PySCF, in a triple-zeta basis with diffuse functions (quadruple zeta for CCSD(T)), on ωB97X-D3(BJ) structures, with a shared spin–orbit shift and, unless the value is vertical, zero-point energy. A member may never have been made. Each ion has the lowest form that any start reached. Other isomers weren't searched for, and may lie lower. Thresholds of attachment aren't checked against measurements."], "members": [{"member": "e⁻ + GaH(OH) → Ga(OH) + H⁻ (X = H)", "ωB97M-V": 0.23, "PBE0-D3(BJ)": 0.47, "r²SCAN-D4": 0.53, "B2GP-PLYP-D3(BJ)": 0.48, "CCSD(T)": 0.29}, {"member": "e⁻ + GaMe(OH) → Ga(OH) + CH3⁻ (X = Me)", "ωB97M-V": 0.8, "PBE0-D3(BJ)": 1.03, "r²SCAN-D4": 1.05, "B2GP-PLYP-D3(BJ)": 0.92, "CCSD(T)": 0.81}, {"member": "e⁻ + GaF(OH) → Ga(OH) + F⁻ (X = F)", "ωB97M-V": -0.22, "PBE0-D3(BJ)": -0.04, "r²SCAN-D4": 0.11, "B2GP-PLYP-D3(BJ)": -0.15, "CCSD(T)": -0.16}, {"member": "e⁻ + GaCl(OH) → Ga(OH) + Cl⁻ (X = Cl)", "ωB97M-V": -1.51, "PBE0-D3(BJ)": -1.29, "r²SCAN-D4": -1.21, "B2GP-PLYP-D3(BJ)": -1.39, "CCSD(T)": -1.46}, {"member": "e⁻ + Ga(OH)2 → Ga(OH) + OH⁻ (X = OH, hydroxo)", "ωB97M-V": 0.35, "PBE0-D3(BJ)": 0.56, "r²SCAN-D4": 0.66, "B2GP-PLYP-D3(BJ)": 0.42, "CCSD(T)": 0.37}], "agreement": {"margin": 0.05, "all methods": {"on_each_member's_sign": {"agree": 4, "disagree": 1}, "on_each_pair's_order": {"agree": 9, "disagree": 1}}, "PBE0-D3(BJ) against ωB97M-V": {"on_each_member's_sign": {"agree": 4, "disagree": 0, "too_close_to_tell": 1}, "on_each_pair's_order": {"agree": 10, "disagree": 0}, "mean_difference": 0.216, "mean_absolute_difference_as_percent_of_the_mean_size": 34.7, "mean_absolute_difference_in_changes_between_members_as_percent_of_their_mean_size": 2.7}, "r²SCAN-D4 against ωB97M-V": {"on_each_member's_sign": {"agree": 4, "disagree": 1}, "on_each_pair's_order": {"agree": 10, "disagree": 0}, "mean_difference": 0.298, "mean_absolute_difference_as_percent_of_the_mean_size": 47.9, "mean_absolute_difference_in_changes_between_members_as_percent_of_their_mean_size": 3.3}, "B2GP-PLYP-D3(BJ) against ωB97M-V": {"on_each_member's_sign": {"agree": 5, "disagree": 0}, "on_each_pair's_order": {"agree": 9, "disagree": 1}, "mean_difference": 0.126, "mean_absolute_difference_as_percent_of_the_mean_size": 20.3, "mean_absolute_difference_in_changes_between_members_as_percent_of_their_mean_size": 7.9}, "CCSD(T) against ωB97M-V": {"on_each_member's_sign": {"agree": 5, "disagree": 0}, "on_each_pair's_order": {"agree": 10, "disagree": 0}, "mean_difference": 0.04, "mean_absolute_difference_as_percent_of_the_mean_size": 6.4, "mean_absolute_difference_in_changes_between_members_as_percent_of_their_mean_size": 2.7}}}, {"quantity": "the threshold at 0 K of dissociative ionisation, in eV", "methods_and_checks": ["A threshold is the least energy that an electron has to bring for the parts at rest, with no barrier or resonance calculated, and a negative one means that the step gives out energy. Single points in PySCF, in a triple-zeta basis with diffuse functions (quadruple zeta for CCSD(T)), on ωB97X-D3(BJ) structures, with a shared spin–orbit shift and, unless the value is vertical, zero-point energy. A member may never have been made. Each ion has the lowest form that any start reached. Other isomers weren't searched for, and may lie lower. The check that follows covers only the members that are marked as within it. On 16 measured thresholds of dissociative ionisation (of halomethanes, three hydrides and three carbonyls), ωB97M-V is off by a mean of 0.25 eV (2.1%), which passes the limit of 3% that was set beforehand, as do its trends."], "members": [{"member": "e⁻ + GaH(OH) → Ga(OH)⁺ + H + 2 e⁻ (X = H)", "ωB97M-V": 10.62, "PBE0-D3(BJ)": 10.55, "r²SCAN-D4": 10.7, "B2GP-PLYP-D3(BJ)": 10.56, "CCSD(T)": 10.68}, {"member": "e⁻ + GaMe(OH) → Ga(OH)⁺ + CH3 + 2 e⁻ (X = Me)", "ωB97M-V": 10.48, "PBE0-D3(BJ)": 10.45, "r²SCAN-D4": 10.42, "B2GP-PLYP-D3(BJ)": 10.44, "CCSD(T)": 10.53}, {"member": "e⁻ + GaF(OH) → Ga(OH)⁺ + F + 2 e⁻ (X = F)", "ωB97M-V": 12.75, "PBE0-D3(BJ)": 12.67, "r²SCAN-D4": 12.89, "B2GP-PLYP-D3(BJ)": 12.78, "CCSD(T)": 12.86}, {"member": "e⁻ + GaCl(OH) → Ga(OH)⁺ + Cl + 2 e⁻ (X = Cl)", "ωB97M-V": 11.71, "PBE0-D3(BJ)": 11.72, "r²SCAN-D4": 11.86, "B2GP-PLYP-D3(BJ)": 11.69, "CCSD(T)": 11.73}, {"member": "e⁻ + Ga(OH)2 → Ga(OH)⁺ + OH + 2 e⁻ (X = OH, hydroxo)", "ωB97M-V": 11.68, "PBE0-D3(BJ)": 11.63, "r²SCAN-D4": 11.77, "B2GP-PLYP-D3(BJ)": 11.73, "CCSD(T)": 11.81}], "agreement": {"margin": 0.05, "all methods": {"on_each_member's_sign": {"agree": 5, "disagree": 0}, "on_each_pair's_order": {"agree": 9, "disagree": 1}}, "PBE0-D3(BJ) against ωB97M-V": {"on_each_member's_sign": {"agree": 5, "disagree": 0}, "on_each_pair's_order": {"agree": 9, "disagree": 0, "too_close_to_tell": 1}, "mean_difference": -0.044, "mean_absolute_difference_as_percent_of_the_mean_size": 0.4, "mean_absolute_difference_in_changes_between_members_as_percent_of_their_mean_size": 3.9}, "r²SCAN-D4 against ωB97M-V": {"on_each_member's_sign": {"agree": 5, "disagree": 0}, "on_each_pair's_order": {"agree": 9, "disagree": 0, "too_close_to_tell": 1}, "mean_difference": 0.08, "mean_absolute_difference_as_percent_of_the_mean_size": 0.9, "mean_absolute_difference_in_changes_between_members_as_percent_of_their_mean_size": 8.5}, "B2GP-PLYP-D3(BJ) against ωB97M-V": {"on_each_member's_sign": {"agree": 5, "disagree": 0}, "on_each_pair's_order": {"agree": 9, "disagree": 0, "too_close_to_tell": 1}, "mean_difference": -0.008, "mean_absolute_difference_as_percent_of_the_mean_size": 0.3, "mean_absolute_difference_in_changes_between_members_as_percent_of_their_mean_size": 5.2}, "CCSD(T) against ωB97M-V": {"on_each_member's_sign": {"agree": 5, "disagree": 0}, "on_each_pair's_order": {"agree": 9, "disagree": 0, "too_close_to_tell": 1}, "mean_difference": 0.074, "mean_absolute_difference_as_percent_of_the_mean_size": 0.6, "mean_absolute_difference_in_changes_between_members_as_percent_of_their_mean_size": 5.0}}}]}